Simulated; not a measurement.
{"formula": "Rb3Nb2AsSe11", "space_group": "Cc", "property": "the gap in a hybrid whose exact exchange follows the crystal's screening at every distance", "method": {"name": "a range-separated dielectric-dependent hybrid, starting from the crystal as relaxed in r²SCAN+rVV10", "program": "dft", "run_in": "DD-RSH-CAM with spin–orbit coupling", "in_general": "DD-RSH-CAM (Chen et al., 2018, Phys. Rev. Materials 2, 073803) has full exact exchange at short range, and at long range a share 1/ε∞, by r²SCAN. Elements beyond Ni bring spin–orbit coupling, except beside some lanthanides. Zero-point motion is omitted. On 37 semiconductors without O or Cu, at measured cells, its mean error was 0.16 eV, and plain HSE06's 0.22. Many oxides' gaps are 0.5 to 1 eV too wide. The DFT code gives the permittivity, the screening and the levels. Our own scripts fit the range, and find the band edges, taking levels between the k-mesh's points from a like hybrid of shorter range.", "caveats": ["Where a band edge is made of d levels whose shell isn't full, DD-RSH-CAM's gap can be far too wide: by 1 to 3 eV in the monoxides from MnO to NiO (Liu et al., 2020, J. Phys.: Condens. Matter 32, 015502). In our tests it is 0.7 eV too wide in TiO₂, whose shell is empty, and in LiCoO₂, whose cobalt has no moment, it is 6.5 eV where HSE06 gives 4.2."]}, "notes": ["Where a band edge is made of d levels whose shell isn't full, DD-RSH-CAM's gap can be far too wide: by 1 to 3 eV in the monoxides from MnO to NiO (Liu et al., 2020, J. Phys.: Condens. Matter 32, 015502). In our tests it is 0.7 eV too wide in TiO₂, whose shell is empty, and in LiCoO₂, whose cobalt has no moment, it is 6.5 eV where HSE06 gives 4.2."], "caution": "Some of these results are doubtful; see the notes after them.", "values": {"band_gap_by_DD-RSH-CAM_in_eV": 2.29, "excess_of_the_least_direct_gap_over_the_band_gap_by_DD-RSH-CAM_in_eV": 0.06, "electronic_permittivity_by_r²SCAN": 6.55, "inverse_range_of_the_screening_in_Å⁻¹": 1.18}, "structure": {"cell": {"a": 15.099, "b": 13.216, "c": 10.045, "beta": 99.97}, "sites": [["Rb", "4a", 0, 0.0676, 0], ["Rb", "4a", 0.1114, 0.4211, 0.7562], ["Rb", "4a", 0.2482, 0.0783, 0.6703], ["Nb", "4a", 0.1993, 0.2283, 0.2735], ["Nb", "4a", 0.3822, 0.2957, 0.0871], ["As", "4a", 0.4641, 0.1577, 0.8219], ["Se", "4a", 0.0334, 0.168, 0.6738], ["Se", "4a", 0.0882, 0.3101, 0.0775], ["Se", "4a", 0.1176, 0.343, 0.4311], ["Se", "4a", 0.1298, 0.0792, 0.3315], ["Se", "4a", 0.2028, 0.2056, 0.0145], ["Se", "4a", 0.296, 0.4635, 0.0263], ["Se", "4a", 0.3052, 0.4059, 0.2493], ["Se", "4a", 0.3307, 0.2514, 0.4792], ["Se", "4a", 0.3679, 0.1613, 0.2927], ["Se", "4a", 0.3948, 0.3198, 0.8294], ["Se", "4a", 0.3943, 0.1, 0.0102]], "relaxed_in": "r²SCAN+rVV10", "starting_structure": "a measured one from the Crystallography Open Database"}, "notes_on_the_results": {"notes": ["The DFT code calculated the crystal as relaxed in r²SCAN+rVV10, with no atom moved, and made its orbitals self-consistent in the dielectric-dependent hybrid DD-RSH-CAM. Here its share of exact exchange falls from 100% at short range to 15.3% at long range, and the rest is PBE's. The share is half way down when two electrons are 0.40 Å apart.", "The share at long range is the inverse of the electronic permittivity, which by perturbation theory in r²SCAN is 6.55, the mean of the principal values 5.32, 5.61 and 8.74. One share is a rough description of screening that differs so much by direction.", "The inverse range, μ = 1.18 Å⁻¹, is fitted to the screening, as calculated at 2258 wavevectors in the random-phase approximation on r²SCAN's bands.", "Band gap in DD-RSH-CAM, with spin–orbit coupling: 2.29 eV, indirect, from a point near k = (0.31, 0.02, 0.27) to a point near k = (0.88, 0.06, −0.54). At their nearest, the two edges' k-points lie 0.29 Å⁻¹ apart. The least direct gap is 2.35 eV, at a point near k = (0.67, 0, 0.42). Without the coupling the band gap is 2.31 eV. The change that the coupling makes was found on a coarser k-mesh. Here k is in the reciprocal axes of the conventional cell."]}, "run_times": {"this_calculation": ["r²SCAN DFPT permittivity and Born charges with their ground state (34 atoms, 18 k-points, further k-points of its own for the field's response): 5.1 min on 16 vCPUs (AMD EPYC).", "RPA@r²SCAN dielectric matrix at one q-point with its ground state (34 atoms, 1 k-point, 4,118 empty bands, 100 eV screening cutoff): 4.7 min on 16 vCPUs (AMD EPYC).", "DD-RSH-CAM single point, 2 runs (34 atoms): 2.6 min (4 k-points) and 3.9 min (8 k-points) on 32 vCPUs.", "DD-RSH-CAM's screened stand-in single point with band energies, 2 runs (34 atoms): 5.0 min (4 k-points, bands at 6 k-points) and 8.1 min (8 k-points, bands at 5 k-points) on 32 vCPUs (AMD EPYC).", "r²SCAN+SOC single point with band energies (34 atoms, 9 k-points, with a search for the band edges over many further k-points): 99 s on 16 vCPUs (Intel Xeon).", "DD-RSH-CAM+SOC single point (34 atoms, 4 k-points): 23 min on 32 vCPUs (AMD EPYC).", "DD-RSH-CAM's screened stand-in+SOC single point with band energies (34 atoms, 4 k-points, bands at 3 k-points): 26 min on 32 vCPUs (AMD EPYC).", "Together these used 39 vCPU-hours."]}}